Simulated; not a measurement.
{"formula": "C14H9CuN6S", "space_group": "P-1", "property": "orbital make-up of the electronic states", "method": {"name": "r²SCAN+rVV10, with Löwdin's projections of the states", "program": "our DFT code", "known_error": "In our tests on 61 crystals, our DFT code and VASP agreed within 0.05 eV on a centre and 1 point on a share nine times in ten, but another choice of orbitals often changes a share by 10 to 60% of itself, and typically moves a centre by 0.1 eV, or by 0.3 for an early metal's d and 0.7 for a metal's p."}, "notes": ["Our DFT code projects the states on free atoms' orbitals, made orthogonal by Löwdin's method, and our own script averages over energy, so counts and shares are approximate.", "A shell's centre is the mean energy of the middle 80% of its filled states, over all its element's atoms, and its marks are the means around their 10% and 90% points. Its count includes its share of the bonds, so a formally empty shell has one too.", "What a shell has below the lowest energy that is counted, as in the 2s bands of N, O and F, is left out, so its count can be short.", "Energies are from the valence-band top, and states are counted down to −12 eV. A shell may have gaps between its marks, so its centre is a mean and needn't be a level. Weight in a distant band can pull a mark far out, and the centre too.", "The shares of the highest filled and the lowest empty state are means over any states that are degenerate with them. Those within 0.3 eV can differ, since a flatter band nearby can outweigh that state.", "The rest of the states lies in shells that aren't named, such as most elements' outer s, or in no orbital, as between the atoms. Most metals' empty p shells aren't projected on, so their neighbours' counts and shares take in part of that weight.", "The remaining notes are on the crystal's structure and ground state.", "r²SCAN+rVV10 puts Cu's and Ag's filled d levels too high, so such a compound's gap is typically 0.6 to 1.1 eV too narrow, and can close."], "structure": {"cell": {"a": 5.629, "b": 8.407, "c": 13.746, "alpha": 84.65, "beta": 83.71, "gamma": 85.66}, "sites": [["Cu", "2i", 0.1018, 0.3456, 0.004], ["C", "2i", 0.0156, 0.9584, 0.8866], ["C", "2i", 0.1266, 0.8248, 0.3718], ["C", "2i", 0.1541, 0.0654, 0.8275], ["C", "2i", 0.1747, 0.7465, 0.6334], ["C", "2i", 0.2523, 0.5875, 0.6543], ["C", "2i", 0.3094, 0.7546, 0.8671], ["C", "2i", 0.3665, 0.35, 0.4299], ["C", "2i", 0.3806, 0.0134, 0.7863], ["C", "2i", 0.389, 0.6201, 0.0843], ["C", "2i", 0.4192, 0.6291, 0.3552], ["C", "2i", 0.4601, 0.8544, 0.8082], ["C", "2i", 0.4614, 0.1938, 0.4468], ["C", "2i", 0.4717, 0.8762, 0.2798], ["C", "2i", 0.4879, 0.5379, 0.6229], ["N", "2i", 0.0896, 0.8041, 0.9065], ["N", "2i", 0.1956, 0.6718, 0.3925], ["N", "2i", 0.2545, 0.9324, 0.3163], ["N", "2i", 0.3135, 0.8554, 0.5842], ["N", "2i", 0.4225, 0.3338, 0.9449], ["N", "2i", 0.4363, 0.273, 0.701], ["H", "2i", -0.0063, 0.7902, 0.6582], ["H", "2i", 0.051, 0.1329, 0.5981], ["H", "2i", 0.0867, 0.1881, 0.8129], ["H", "2i", 0.1621, 1.0046, 0.081], ["H", "2i", 0.1327, 0.5034, 0.6939], ["H", "2i", 0.1842, 0.3848, 0.4578], ["H", "2i", 0.3632, 0.6296, 0.8835], ["H", "2i", 0.353, 0.1029, 0.487], ["H", "2i", 0.3656, 0.1923, 0.2218], ["S", "2i", 0.1277, 0.5497, 0.1227]], "relaxed_in": "r²SCAN+rVV10", "starting_structure": "a measured one from the Crystallography Open Database"}, "values": {"filled_shells": {"Cu 3d": {"electrons_per_atom": 9.7, "centre_eV": -1.48, "lower_mark_eV": -3.8, "upper_mark_eV": -0.5}, "C 2p": {"electrons_per_atom": 2.4, "centre_eV": -6.17, "lower_mark_eV": -9.5, "upper_mark_eV": -2.8}, "N 2p": {"electrons_per_atom": 3.4, "centre_eV": -4.99, "lower_mark_eV": -8.9, "upper_mark_eV": -2.3}, "H 1s": {"electrons_per_atom": 0.6, "centre_eV": -6.96, "lower_mark_eV": -9.7, "upper_mark_eV": -4.5}, "S 3p": {"electrons_per_atom": 4.3, "centre_eV": -4.13, "lower_mark_eV": -7.9, "upper_mark_eV": -0.7}}, "shares_within_0.3_eV_of_the_valence_band_top_percent": {"Cu 3d": 56, "S 3p": 25, "N 2p": 12, "C 2p": 2, "the rest": 5}, "shares_within_0.3_eV_of_the_conduction_band_bottom_percent": {"C 2p": 56, "N 2p": 39, "Cu 3d": 2, "the rest": 3}, "shares_of_the_highest_filled_state_percent": {"Cu 3d": 55, "S 3p": 27, "N 2p": 12, "C 2p": 2, "the rest": 4}, "shares_of_the_lowest_empty_state_percent": {"C 2p": 55, "N 2p": 39, "Cu 3d": 2, "S 3p": 1, "the rest": 3}}, "ground_state": {"method": "r²SCAN+rVV10", "program": "our DFT code", "energy_above_hull_meV_per_atom": 238, "magnetic_order": "none"}, "run_times": {"this_property": ["Our DFT code, r²SCAN+rVV10 single point with density of states (62 atoms, 72 k-points, 280-point k-mesh for the density of states): 2.9 min on 16 vCPUs (AMD EPYC)."]}}